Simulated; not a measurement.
{"formula": "Sc2Rh5Ir", "space_group": "Pbam", "property": "relaxed structure and formation energy", "method": {"name": "r²SCAN", "program": "dft", "known_error": "On alloys and other crystals with few anions or none in our tests, it missed measured formation enthalpies by 0.05 eV per atom and volumes by 1.5% on average. Its competing phases and elements may have used any of our builds. Put on one zero, their energies agreed within 0.13 meV per atom in nine of ten, but about one magnetic run in fifty ended in another state."}, "notes": ["A learned potential took the relaxation's first steps, and DFT finished it. No distortion of lower symmetry was looked for, except any that an order of spins or orbitals brings, so the crystal may be unstable against one.", "The values with spin–orbit coupling rest on a further run, with no atom moved. All the others leave it out.", "The hull is built from a list of measured and predicted phases of these elements, in the same method. Most of those were relaxed by a learned potential and then loosely by DFT, which in a few left the potential's cell as it was.", "In our tests the cohesive energies of 22 transition metals missed by 0.4 eV per atom on average, and a compound carries its elements' errors in proportion.", "The states at the Fermi level are averaged over about 0.1 eV.", "A label such as Rh1 counts that element's sites, in the structure's order.", "The formation energy is relative to hcp Sc (ferromagnetic in r²SCAN, unlike the real metal; the moments lower that metal by about 40 meV per Sc atom), fcc Rh and fcc Ir.", "Our list of phases has no other structure of this formula, so none was compared."], "structure": {"cell": {"a": 5.51, "b": 11.025, "c": 3.907}, "sites": [["Sc", "4g", 0.2431, 0.1277, 0], ["Rh", "2b", 0, 0, 0.5], ["Rh", "4g", 0.2447, 0.378, 0], ["Rh", "4h", 0.0041, 0.7479, 0.5], ["Ir", "2d", 0, 0.5, 0.5]], "relaxed_in": "r²SCAN", "before_relaxation": {"source": "a calculated one from the Alexandria database", "space_group": "Pbam", "cell": {"a": 5.562, "b": 11.131, "c": 3.935}, "sites": [["Sc", "4g", 0.242, 0.1276, 0], ["Rh", "2b", 0, 0, 0.5], ["Rh", "4g", 0.2434, 0.3783, 0], ["Rh", "4h", 0.0051, 0.7476, 0.5], ["Ir", "2d", 0, 0.5, 0.5]]}}, "values": {"formation_energy_eV_per_atom": -0.653, "energy_above_hull_meV_per_atom": 0, "cohesive_energy_eV_per_atom": 5.95, "band_gap_eV": 0.0, "states_at_fermi_level_per_eV_per_atom": 0.88, "unenhanced_sommerfeld_coefficient_mJ_per_K2_per_mol_of_atoms": 2.07, "density_g_per_cm3": 11.15, "volume_Å3_per_atom": 14.83, "magnetic_order": "none", "formation_energy_with_spin_orbit_eV_per_atom": -0.651, "band_gap_with_spin_orbit_eV": 0.0, "states_at_fermi_level_with_spin_orbit_per_eV_per_atom": 0.91, "dimensions_of_bonding": 3, "is_polar": false, "nearest_neighbours_Å": {"Rh–Ir": 2.73, "Sc–Rh": 2.74}, "neighbours": {"Sc": "10 Rh (2 at 2.74, 4 at 2.75 and 4 at 2.76 Å) and 2 Ir at 2.79 Å [cuboctahedron]", "Rh1": "2 Ir at 2.76 Å, 4 Sc at 2.76 Å and 6 Rh (4 at 2.76 and 2 at 2.78 Å) [cuboctahedron]", "Rh2": "2 Ir at 2.73 Å, 4 Sc (2 at 2.75 and 2 at 2.76 Å) and 6 Rh (4 at 2.76 and 2 at 2.79 Å) [cuboctahedron]", "Rh3": "1 Ir at 2.73 Å, 4 Sc (2 at 2.74 and 2 at 2.75 Å) and 7 Rh (4 at 2.76, 1 at 2.78 and 2 at 2.79 Å) [cuboctahedron]", "Ir": "8 Rh (6 at 2.73 and 2 at 2.76 Å) and 4 Sc at 2.79 Å [cuboctahedron]"}, "shortest_distances_of_other_pairs_Å": {"Sc–Sc": 3.86, "Ir–Ir": 3.91}, "lowest_mixture_of_other_formulas": [{"formula": "ScRh3", "space_group": "Pm-3m", "share_of_atoms": 0.722, "formation_energy_eV_per_atom": -0.646, "structure_is_from": "the Materials Project"}, {"formula": "ScIr2", "space_group": "P6_3/mmc", "share_of_atoms": 0.167, "formation_energy_eV_per_atom": -0.848, "structure_is_from": "OQMD"}, {"formula": "ScRh6Ir", "space_group": "Fm-3m", "share_of_atoms": 0.111, "formation_energy_eV_per_atom": -0.389, "structure_is_from": "OQMD"}], "energy_above_that_mixture_meV_per_atom": -1}, "notes_on_the_results": {"notes": ["The ScIr₂ in the mixture lies 37 meV per atom below a measured form, which is in space group Fd-3m (COD 2310175).", "The relaxed crystal is itself among the listed phases, one from Alexandria.", "No lower state came from starting with parallel or opposed spins."]}, "run_times": {"relaxation_and_ground_state": ["The learned potential PET-MAD, first guess at the structure, which DFT may not use (16 atoms): 14 s on 4 vCPUs (AMD EPYC).", "r²SCAN single point, 5 runs (16 atoms): from 10 s (140 k-points, light settings) to 26 s (32 k-points, spin-polarised) on 4 vCPUs (AMD EPYC), summing to 80 s.", "r²SCAN single point, 18 runs: from 9 s (16 atoms, 140 k-points, spin-polarised, light settings) to 1.8 min (32 atoms, 96 k-points, spin-polarised, light settings) on 16 vCPUs, summing to 7.7 min.", "r²SCAN relaxation (16 atoms, 180 k-points, 5 steps): 17 s on 16 vCPUs (AMD EPYC).", "r²SCAN single point with band energies (16 atoms, 180 k-points, bands at 183 k-points): 12 s on 16 vCPUs (AMD EPYC).", "r²SCAN single point with density of states (16 atoms, 108 k-points, 864-point k-mesh for the density of states): 16 s on 16 vCPUs (AMD EPYC).", "r²SCAN+SOC single point with density of states (16 atoms, 108 k-points, 864-point k-mesh for the density of states): 78 s on 16 vCPUs (Intel Xeon).", "Together these used 2.7 vCPU-hours."]}}